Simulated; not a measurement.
{"formula": "InSnF5", "space_group": "Immm", "property": "lattice thermal conductivity", "of": {"temperature_K": 300}, "method": {"name": "harmonic phonons by finite displacements in r²SCAN", "program": "Our DFT code for the forces and phonopy 4.13 for the interpolation, with our own scripts for the force constants and sums", "known_error": "In our tests of r²SCAN, 11 of 136 crystals with a measured structure had an imaginary mode, and in 7 crystals whose lowest mode was at 20i to 73i cm⁻¹, VASP's lay within 9 cm⁻¹ of it."}, "notes": ["Wavevectors q are in the reciprocal axes of the conventional cell.", "The values leave out spin–orbit coupling.", "The remaining notes are on the crystal's structure and ground state.", "The gap of a halide in r²SCAN is typically 25 to 35% too narrow, by our tests."], "values": {"conductivity_W_per_m_K": null}, "structure": {"cell": {"a": 4.169, "b": 6.954, "c": 8.656}, "sites": [["In", "2a", 0, 0, 0], ["Sn", "2c", 0.5, 0.5, 0], ["F", "2b", 0, 0.5, 0.5], ["F", "4g", 0, 0.3009, 0], ["F", "4i", 0, 0, 0.2371]], "relaxed_in": "r²SCAN", "starting_structure": "a calculated one from the Alexandria database"}, "ground_state": {"method": "r²SCAN", "program": "our DFT code", "energy_above_hull_meV_per_atom": 83, "magnetic_order": "none"}, "notes_on_the_results": {"notes": ["No conductivity was calculated, since the Boltzmann equation needs every phonon to be real.", "There are imaginary modes at 12 of the 12 wavevectors that were calculated. The lowest calculated mode is 149i cm⁻¹ at q = (1/2, 0, 1/2). It has 100% of its kinetic energy on F, and moves the atoms mostly along a. F moves furthest. So the crystal would distort at 0 K, unless zero-point motion prevents it. Heat can make such a structure stable, which harmonic phonons can't show."]}, "run_times": {"this_property": ["Our DFT code, r²SCAN single point, 11 runs (7 atoms, 192 k-points): 9 to 18 s each on 4 vCPUs (AMD EPYC), summing to 2.6 min.", "Our DFT code, r²SCAN single point, 68 runs: from 7 s (14 atoms, 96 k-points) to 22 s (28 atoms, 48 k-points) on 16 vCPUs (AMD EPYC), summing to 17 min.", "Our DFT code, r²SCAN DFPT permittivity and Born charges with their ground state (7 atoms, 80 k-points, further k-points of its own for the field's response): 16 s on 4 vCPUs (AMD EPYC).", "phonopy, phonon spectrum and thermal properties from given force constants (7 atoms): 2 s on 4 vCPUs (Intel Xeon).", "phonopy, phonon density of states from given force constants (7 atoms): 2 s on 4 vCPUs (Intel Xeon).", "Together these used 4.6 vCPU-hours."]}}